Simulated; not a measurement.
{"formula": "HgSn3SbAs", "space_group": "P2_1/m", "property": "optical response and colour of a metal", "method": {"name": "r²SCAN+rVV10", "program": "dft", "known_error": "In our tests on 21 metals, its reflectance near 633 nm missed the measured one by 4 percentage points in the median, but by 19 to 28 in copper, TiN and AuAl₂, and in an earlier test by 38 in VN."}, "notes": ["The spectrum is that of independent particles, without local fields or spin–orbit coupling. The free electrons' damping isn't calculated, but taken as 0.1 eV. The transitions between bands are smeared by 0.1 eV, and their lifetimes, which would smooth peaks and dips, are left out.", "A reflectance is a flat surface's at normal incidence, and the colour is that of its mirror reflection in daylight. They and ε are means over polarisations. The film is free-standing and has that mean ε, and the sunlight is AM1.5G. The sphere is far smaller than the wavelength, and a value for a range is a mean over photon energy.", "The lowest plasmon is taken as the first energy at which ε₁ rises through zero with an ε₂ under 2, or under 5 if that zero is sharp. The strongest peak of energy loss can lie far higher. Over 8 eV ε₁ often grazes zero, so the plasmon can be many eV wide, and another zero could have counted. Its energy hasn't been tested against measurement."], "values": {"unscreened_plasma_energy_of_free_electrons_eV": 6.24, "least_unscreened_plasma_energy_over_polarisations_eV": 5.08, "polarisation_of_plasmon_and_onset": "in the direction in which the crystal conducts best", "lowest_plasmon_eV": 13.95, "interband_onset_eV": null, "reflectance_percent": {"450 nm": 81, "550 nm": 81, "633 nm": 80, "650 nm": 80}, "permittivity_at_633_nm": {"ε1": -29, "ε2": 24}, "interband_ε2": {"0.5 eV": 173, "0.75 eV": 104, "1 eV": 84, "1.25 eV": 47, "1.5 eV": 33, "2 eV": 23, "3 eV": 8.0, "5 eV": 3.1}, "plasmonic_quality_−ε1/ε2_at_633_nm": 1.2, "colour_CIELAB": {"L*": 92, "a*": 0, "b*": 0, "C*": 0}, "sunlight_absorbed_by_an_opaque_piece_percent": 17, "daylight_through_a_10_nm_film_percent": 14, "width_of_hyperbolic_range_eV": 0.0, "absorption_of_a_small_sphere_in_water_um2_per_um3": {"400 to 700 nm": 7.1, "700 to 1350 nm": 1.7}, "mean_interband_ε2_from_800_to_2500_nm": 81}, "structure": {"cell": {"a": 8.668, "b": 4.124, "c": 8.879, "beta": 93.54}, "sites": [["Hg", "2e", 0.1204, 0.25, 0.1598], ["Sn", "2e", 0.1469, 0.25, 0.8332], ["Sn", "2e", 0.615, 0.25, 0.8457], ["Sn", "2e", 0.6255, 0.25, 0.4911], ["Sb", "2e", 0.13, 0.25, 0.4922], ["As", "2e", 0.6186, 0.25, 0.1634]], "relaxed_in": "r²SCAN+rVV10", "starting_structure": "a calculated one from the Alexandria database"}, "ground_state": {"method": "r²SCAN+rVV10", "program": "dft", "energy_above_hull_meV_per_atom": 69, "magnetic_order": "none"}, "notes_on_the_results": {"notes": ["The free electrons' plasma energy is 6.24 eV (6.9 along a, 6.6 along b and 5.1 along c). The plasmon is given for light polarised in the direction in which the crystal conducts best. With the transitions between bands, the lowest plasmon lies at 13.95 eV, where that polarisation's ε₁ rises through zero and ε₂, with the free electrons' part, is 0.47.", "Up to 8 eV, the mean ε₂ of the transitions between bands has a local peak of 3.6 at 5.6 eV. For light polarised in the direction in which the crystal conducts best, the ε₂ of the transitions between bands is already over 1 at 0.3 eV, the lowest energy that is looked at, so no onset is given. A clear window, in which it stays under 1 just above the plasmon, is looked for only where the plasmon lies under 5 eV.", "At 633 nm, depending on the polarisation, the reflectance runs from 76 to 86%, a contrast of 10 points.", "The absorption of a small sphere of it in water has no strong, clear peak between 0.5 and 5 eV, but rises to 166 μm² per μm³ by 5 eV. The sphere's plasmon needs ε₁ near −3.5 and a small ε₂."]}, "run_times": {"this_property": ["r²SCAN+rVV10 single point with independent-particle optics (12 atoms, 192 k-points, 87 empty bands): 68 min on 16 vCPUs (AMD EPYC)."]}}